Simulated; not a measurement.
{"formula": "Ba6Pd2HBr3", "space_group": "C2/m", "property": "plasma frequency and Fermi velocity", "method": {"name": "r²SCAN+rVV10", "program": "The DFT code and BoltzTraP2 26.3.1", "known_error": "In our tests on 28 metals, its plasma frequencies missed the measured ones by 13% in the median and were mostly too high, most of all in the magnets Fe and FeSn, at 1.7 and 2.6 times the measured."}, "notes": ["BoltzTraP2 interpolated the bands from 398 irreducible k-points. The sums over the Fermi surface are at 300 K, without spin–orbit coupling. The plasma frequency is Drude's, unscreened. All electrons are taken to have one mean free path λ, which isn't calculated. Correlations that make electrons heavier are left out."], "structure": {"cell": {"a": 7.612, "b": 13.175, "c": 8.642, "beta": 107.07}, "sites": [["Ba", "4i", 0.2549, 0, 0.784], ["Ba", "8j", 0.2342, 0.1629, 0.2134], ["Pd", "4g", 0, 0.3339, 0], ["H", "2a", 0, 0, 0], ["Br", "2d", 0, 0.5, 0.5], ["Br", "4h", 0, 0.1709, 0.5]], "relaxed_in": "r²SCAN+rVV10", "starting_structure": "a calculated one from the Alexandria database"}, "values": {"plasma_frequency_eV": 2.36, "rms_fermi_velocity_1e5_m_per_s": 3.38, "resistivity_times_mean_free_path_1e-16_ohm_m2": 31.6, "lowest_plasma_frequency_eV": 1.45, "highest_plasma_frequency_eV": 2.72, "resistivity_times_mean_free_path_along_best_axis_1e-16_ohm_m2": 23.6, "resistivity_times_mean_free_path_along_worst_axis_1e-16_ohm_m2": 72.2}, "ground_state": {"method": "r²SCAN+rVV10", "program": "dft", "energy_above_hull_meV_per_atom": 55, "magnetic_order": "none"}, "notes_on_the_results": {"notes": ["The plasma frequency is 2.72 eV at 2° from a, 2.67 along b and 1.45 at 2° from the normal to the ab plane, with a root mean square of 2.36. On their own k-mesh, these sums have 0.64 states per eV and atom at the Fermi level.", "The resistivity times λ is 23.6 × 10⁻¹⁶ Ω m² at 2° from a, 25.8 along b and 72.2 at 2° from the normal to the ab plane, with a harmonic mean of 31.6."]}, "run_times": {"this_property": ["r²SCAN+rVV10 single point with band energies, 5 runs (12 atoms, 5×5×5 k-mesh): from 22 s (bands at 55 k-points) to 45 s (bands at 320 k-points) on 16 vCPUs (Intel Xeon), summing to 2.8 min.", "BoltzTraP2, band interpolation and Boltzmann transport, 3 runs (12 atoms, 5 bands): from 3 s (55 irreducible k-points) to 3 s (398 irreducible k-points) on 4 vCPUs (AMD EPYC), summing to 9 s.", "Together these used 46 vCPU-minutes."]}}